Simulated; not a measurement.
{"formula": "MgMnCl4", "space_group": "R-3m", "property": "band gap", "method": {"name": "HSE06, without phonons or spin–orbit coupling", "program": "dft", "known_error": "We have no test on such salts of divalent manganese, and in our tests on ten ionic halides without moments, to which it gave 4 to 6 eV, HSE06 was 1.1 to 2.6 eV narrower than the measured band gap."}, "notes": ["The least direct gap is taken within one spin.", "Excitations within a partly filled d shell can absorb light far below this gap.", "Coordinates of k are in the reciprocal axes of the conventional cell.", "The remaining notes are on the crystal's structure and ground state.", "r²SCAN+U+rVV10 can choose the wrong magnetic order, or give one to a crystal that really has none."], "caution": "The crystal's structure or ground state is in some doubt; see the notes after the results.", "values": {"band_gap_eV": 4.58, "gap_type": "between opposite spins", "valence_top_at": "zone-boundary point k = (0, 0, 1.5)", "conduction_bottom_at": "zone-boundary point k = (0.5, 0, 0.5)", "least_direct_gap_eV": 5.54, "least_direct_gap_at": "Γ", "sizes_of_the_largest_moments_within_atomic_spheres_μB": {"Mn": 4.5}}, "structure": {"cell": {"a": 3.657, "c": 34.964}, "sites": [["Mg", "3a", 0, 0, 0], ["Mn", "3b", 0, 0, 0.5], ["Cl", "6c", 0, 0, 0.1264], ["Cl", "6c", 0, 0, 0.2946]], "relaxed_in": "r²SCAN+U+rVV10 (U = 1.7 eV on Mn)", "starting_structure": "a calculated one, made by putting other elements into a structure from the Materials Project or the Crystallography Open Database and relaxing it with the learned potential PET-OMat"}, "ground_state": {"method": "r²SCAN+U+rVV10", "program": "dft", "energy_above_hull_meV_per_atom": 1, "band_gap_eV": 3.84, "magnetic_order": "ferromagnetic", "kind_of_order_is_decided_in_this_method": false}, "notes_on_the_results": {"notes": ["The valence top is in the majority spin, and the conduction bottom in the other.", "The remaining notes are on the crystal's structure and ground state.", "The magnetic order is undecided, since the lowest states are too close to rank with confidence."]}, "run_times": {"this_property": ["HSE06 single point with band energies (6 atoms, 49 k-points, bands at 3 k-points, spin-polarised): 14 s on 16 vCPUs (Intel Xeon)."]}}